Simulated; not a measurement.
{"fragment": "NbF", "formula": "NbF", "face": "NbSi₂(10-12)", "about": "Part of a network of reactions for the thermal atomic layer deposition of NbSi2 on itself. The slab was cut from the crystal at rev-vdW-DF2's lattice (a = 4.810, c = 6.607 Å), and is 7.6 Å thick, with its lowest 52% of atoms held and Si outermost. In rev-vdW-DF2 it had the lowest surface energy, by only 1 to 3%, of 24 endings of 6 low-index faces that aren't polar, each in its smallest cell, at chemical potentials midway between those of the film's equilibria with its two neighbouring solids. In rev-vdW-DF2's tests of this slab with Cl, CO and an adatom, a finer k-mesh than the energies' moved an energy of adsorption by up to 0.006 eV (0.5%), a wider cell (where the site was the same) by 0.01 eV (1.0%), and more held layers by 0.03 eV (2.5%), where the percentages are of those energies' mean size.", "method": "Plane-wave PAW DFT. rev-vdW-DF2 made the structures and vibrations, from starts that learned potentials proposed, and r²SCAN+rVV10, optB88-vdW and RPBE are single points on those structures. optB88-vdW is close kin to rev-vdW-DF2, so their agreement shows little, and RPBE has no dispersion, so it binds large fragments too weakly. A star marks what is adsorbed. Each fragment is alone in its cell on a clean face, where a film that grows is crowded and rough. Energies are electronic, with no zero-point energy unless they say so. The slab is Nb27Si60, with its lowest 45 atoms held, in a cell of 1.53 nm² by 22.5 Å, with a dipole correction. Its k-mesh is 2×2 shifted for structures and 3×3 shifted for energies, which are extrapolated from a Gaussian smearing of 0.2 eV. Each energy had a search for lower electronic states. rev-vdW-DF2's also tested for a magnet, and the other methods have spin only where it found one. Free molecules and solids were relaxed in rev-vdW-DF2 too, in cells and meshes of their own, and each method has one cutoff for them and the slab. Atoms count as bonded within 1.22 times the sum of their covalent radii plus 0.1 Å, and hollows of different stacking aren't told apart. Wavenumbers are with the slab held still, so by the reduced mass the stretch of a bond to one of its atoms is too low, by up to about half where that atom is much the lighter.", "search": "The learned potential PET-MAD relaxed 40 starts, which were made by docking it at random sites. It then tried 16 changes to the lowest. Another learned potential relaxed 48 more starts. DFT relaxed 2 of the proposed structures.", "known_errors": ["Against 9 binding energies of H, O and small molecules on Ru, Rh and Ir, derived from measurements, the mean absolute error was 0.33 eV (29% of the mean size) in rev-vdW-DF2, 0.49 (43%) in r²SCAN+rVV10, 0.33 (29%) in optB88-vdW and 0.29 (25%) in RPBE. In rev-vdW-DF2, all of them were too strong. RPBE's error is mostly that of NH₃ and two alkanes, which it binds too weakly or not at all. In rev-vdW-DF2, 7 differences between them of over 0.2 eV (0.61 on average) were 25% off, and 100% had the right sign. So rev-vdW-DF2 missed our pass mark (0.2 eV and 25%, with differences under 50% off and 85% right in sign). Trends between faces are barely tested. No measured case had a halogen, a precursor or a large ligand, or was on Mo or a compound.", "In all 26 whole reactions that were checked against tabulated enthalpies (of metal halides, carbonyls and RuO₄), all four methods put the way from the gaseous precursor to the film too far uphill, by a mean 1.6 to 1.9 eV a molecule (47% to 57% of the mean size). Their spread doesn't show this error, and how it's shared among the steps is unknown.", "A random 75 early fragments were searched again, about three times as hard and from another seed. In rev-vdW-DF2 that found a state over 0.1 eV lower (3% of a mean formation energy) in 6 of them, by at most 0.8 eV. The larger ones among them had had about 50 to 65 starts on PET-MAD, where later ones have 112."], "formation_energy_eV": {"reaction": "Nb(solid) + HF(g) → NbF* + 0.5 H2(g)", "rev-vdW-DF2": -1.82, "r²SCAN+rVV10": -2.06, "optB88-vdW": -1.86, "RPBE": -1.88, "range": "0.24 eV, 13% of their mean size (0.24 eV without RPBE)", "signs": "agree"}, "in_rev-vdW-DF2": {"bonded": "Nb to 2 Nb and 5 Si", "bonds_to_the_slab_Å": {"Nb1–Si(s)": [2.56, 2.62, 2.66, 2.69, 2.78], "Nb1–Nb(s)": [3.2, 3.24]}, "own_bonds_Å": {"Nb1–F2": 1.9}, "bader_charge_e": 0.58, "bader_charges_e": {"Nb1": 1.23, "F2": -0.65}, "work_function_eV": {"clean": 4.98, "with_it": 5.15}, "d_band_centre_of_the_bonded_atoms_when_clean_eV": 0.64, "largest_move_of_a_slab_atom_Å": 0.28, "wavenumbers_cm-1": "73 78 139 178 199 621", "poses_and_their_eV_above_it_on_the_structures_mesh": [["Nb to 2 Nb and 5 Si", 0.0], ["Nb to 3 Nb and 3 Si", 0.38]], "structure_Å": "Nb1 0.00 0.00 0.98; F2 0.22 -0.30 2.84; Si(s) -0.20 0.17 -1.63; Nb(s) -2.61 -0.78 -0.70; Nb(s) 0.57 2.70 -0.72; Si(s) 1.62 -1.39 -0.65; Si(s) -0.80 -2.48 -0.01; Si(s) 2.30 0.92 0.01; Si(s) -1.80 1.59 0.10"}, "run_times": ["a search for a fragment's poses with the learned potential PET-MAD (89 atoms): 151 s on 16 vCPUs (AMD EPYC).", "relaxations with a learned potential, and not DFT (89 atoms): 6 s on one shared H100.", "rev-vdW-DF2 relaxation of a slab, 3 runs (87 to 89 atoms): 33 to 108 s each on 16 vCPUs (AMD EPYC).", "rev-vdW-DF2 single point on a slab, with a search for lower electronic states, 3 runs (87 to 89 atoms): 16 to 177 s each on 16 vCPUs (AMD EPYC).", "r²SCAN+rVV10 single point on a slab, with a search for lower electronic states, 2 runs (87 to 89 atoms): 95 to 126 s each on 16 vCPUs (AMD EPYC).", "optB88-vdW single point on a slab, with a search for lower electronic states, 2 runs (87 to 89 atoms): 34 to 36 s each on 16 vCPUs (AMD EPYC).", "RPBE single point on a slab, with a search for lower electronic states, 2 runs (87 to 89 atoms): 27 to 31 s each on 16 vCPUs (AMD EPYC).", "rev-vdW-DF2 force constants of an adsorbate by finite differences in the DFT code (89 atoms): 129 s on 16 vCPUs (AMD EPYC)."]}